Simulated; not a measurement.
{"formula": "Nb3Co6Si2", "space_group": "Im-3m", "property": "orbital make-up of the electronic states", "method": {"name": "r²SCAN, with Löwdin's projections of the states", "program": "our DFT code", "known_error": "In our tests on 61 crystals, our DFT code and VASP agreed within 0.05 eV on a centre and 1 point on a share nine times in ten, but another choice of orbitals often changes a share by 10 to 60% of itself, and typically moves a centre by 0.1 eV, or by 0.3 for an early metal's d and 0.7 for a metal's p."}, "notes": ["Our DFT code projects the states on free atoms' orbitals, made orthogonal by Löwdin's method, and our own script averages over energy, so counts and shares are approximate.", "A shell's centre is the mean energy of the middle 80% of its filled states, over all its element's atoms, and its marks are the means around their 10% and 90% points. Its count includes its share of the bonds, so a formally empty shell has one too.", "Energies are from the Fermi level, and states are counted down to −12 eV, or −17 for Nb 4d and Si 3p. A shell may have gaps between its marks, so its centre is a mean and needn't be a level. Weight in a distant band can pull a mark far out, and the centre too.", "Densities of states are of both spins, and are converged to about 5%, except beside narrow peaks and in dips. Those at the Fermi level are averaged over about 0.1 eV, so beside a steep edge they take in its tail.", "The rest of the states lies in shells that aren't named, such as most elements' outer s, or in no orbital, as between the atoms. Most metals' empty p shells aren't projected on, so their neighbours' counts and shares take in part of that weight.", "The remaining notes are on the crystal's structure and ground state.", "r²SCAN puts the magnetic metals Cr, Fe and Co too low in energy beside many of their compounds, so one that has been made can seem unstable, most of all where that element is among its competing phases.", "r²SCAN can give a metal moments that are too large, or that the real one lacks, and can choose the wrong order."], "caution": "The crystal's structure or ground state is in some doubt; see the notes after the results.", "structure": {"cell": {"a": 8.169}, "sites": [["Nb", "12e", 0.2722, 0, 0], ["Co", "24h", 0, 0.3459, 0.3459], ["Si", "8c", 0.25, 0.25, 0.25]], "relaxed_in": "r²SCAN", "starting_structure": "a calculated one from the Alexandria database"}, "values": {"filled_shells": {"Nb 4d": {"electrons_per_atom": 4.3, "centre_eV": -2.67, "lower_mark_eV": -5.6, "upper_mark_eV": -0.6}, "Co 3d": {"electrons_per_atom": 7.9, "centre_eV": -2.39, "lower_mark_eV": -4.4, "upper_mark_eV": -0.7}, "Si 3p": {"electrons_per_atom": 3.0, "centre_eV": -4.48, "lower_mark_eV": -6.5, "upper_mark_eV": -1.6}}, "states_at_the_fermi_level_per_eV_per_atom": 0.76, "mean_states_per_eV_per_atom_in_ranges_from_the_fermi_level": {"−1.5 to 0 eV": 1.11, "−0.3 to 0 eV": 0.66, "0 to 0.3 eV": 0.77, "0 to 1.5 eV": 0.83}, "shares_at_the_fermi_level_percent": {"Co 3d": 64, "Nb 4d": 27, "Si 3p": 4, "the rest": 5}, "states_at_the_fermi_level_per_eV_per_atom_of_its_element": {"Nb 4d": 0.75, "Co 3d": 0.89, "Si 3p": 0.18}}, "ground_state": {"method": "r²SCAN", "program": "our DFT code", "energy_above_hull_meV_per_atom": 43, "magnetic_order": "ferromagnetic", "kind_of_order_is_decided_in_this_method": false}, "notes_on_the_results": {"notes": ["Within 1.5 eV of the Fermi level the density of states, per eV and atom and averaged over about 0.1 eV, is highest (1.61) at the lower end of that range. Within 1.5 eV of the Fermi level it is lowest (0.62) at −0.15 eV.", "The remaining notes are on the crystal's structure and ground state.", "The magnetic order is undecided, since the lowest states are too close to rank with confidence."]}, "run_times": {"this_property": ["Our DFT code, r²SCAN single point with density of states (22 atoms, 6×6×6 k-mesh, 12×12×12 k-mesh for the density of states, spin-polarised): 97 s on 16 vCPUs (Intel Xeon)."]}}